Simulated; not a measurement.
{"formula": "SrTi(AsO4)2", "space_group": "C2/m", "property": "Seebeck coefficient against doping and temperature", "of": {"carriers": "electrons"}, "method": {"name": "Boltzmann equation at a constant relaxation time, on HSE06's bands with spin–orbit coupling, as our own script fitted them to its levels and r²SCAN's", "program": "The DFT code and BoltzTraP2 26.3.1", "known_error": "In our only tests with gaps over 1 eV in r²SCAN, on three oxides and TiCoSb, whose gaps reach 2.2 eV, it fell short of all 14 measured coefficients, typically by a third."}, "notes": ["BoltzTraP2 interpolated the bands from 219 k-points that symmetry leaves distinct, and misses further points near the edges by about 1 meV.", "Each mass is that of one parabolic band with as many electrons and the same conductivity or Seebeck coefficient.", "While one sign of carrier conducts, the coefficient depends on how the relaxation time changes with energy, and not on its length. The second set of values has scattering in proportion to the density of states, which in doped crystals missed measurements by more, nearly always falling short, and sometimes had the wrong sign.", "The highest power factor is sought among the dopings of 10¹⁷ to 10²¹ per cm³ that give the coefficient the carriers' own sign, and leave the Fermi level within 0.5 eV of the gap.", "Doping only moves the Fermi level in the static crystal's bands, which is crude at 10²¹ per cm³. Phonon drag and polarons are left out, and whether the crystal can be so doped or so heated isn't calculated.", "The remaining notes are on the crystal's structure and ground state.", "The gap in r²SCAN is typically 20 to 30% too narrow, by our tests."], "caution": "Some of these results are doubtful; see the notes after them.", "values": {"net_doping_per_cm3": [1e+18, 1e+19, 1e+20, 1e+21], "seebeck_coefficient_microvolt_per_K": {"300 K": [-602, -404, -206, -42], "600 K": [-664, -466, -268, -86], "900 K": [-704, -506, -308, -122]}, "seebeck_coefficient_with_scattering_by_density_of_states_microvolt_per_K": {"300 K": [-589, -391, -195, -24], "600 K": [-644, -446, -247, -51], "900 K": [-674, -476, -277, -79]}, "seebeck_coefficient_by_axis_microvolt_per_K": {"best conducting": {"300 K": [-602, -404, -206, -45], "600 K": [-667, -469, -271, -96], "900 K": [-712, -514, -316, -134]}, "second": {"300 K": [-602, -404, -206, -36], "600 K": [-658, -459, -261, -66], "900 K": [-688, -489, -290, -92]}, "third": {"300 K": [-572, -375, -185, -52], "600 K": [-666, -468, -275, -137], "900 K": [-749, -551, -357, -198]}}, "conductivity_over_relaxation_time_1e18_per_ohm_m_s": {"300 K": [0.018, 0.18, 1.8, 14], "600 K": [0.016, 0.16, 1.6, 13], "900 K": [0.014, 0.14, 1.4, 12]}, "conductivity_over_relaxation_time_by_axis_1e18_per_ohm_m_s": {"best conducting": {"300 K": [0.035, 0.35, 3.4, 28], "600 K": [0.032, 0.32, 3.1, 27], "900 K": [0.029, 0.28, 2.8, 25]}, "second": {"300 K": [0.019, 0.19, 1.8, 15], "600 K": [0.016, 0.16, 1.6, 12], "900 K": [0.014, 0.14, 1.3, 10]}, "third": {"300 K": [9.1e-05, 0.0009, 0.0081, 0.054], "600 K": [7.1e-05, 0.00071, 0.0069, 0.062], "900 K": [6.9e-05, 0.00069, 0.0069, 0.07]}}, "fermi_level_above_the_conduction_band_bottom_eV": {"300 K": [-0.13, -0.07, 0.0, 0.15], "600 K": [-0.3, -0.18, -0.05, 0.14], "900 K": [-0.48, -0.31, -0.12, 0.11]}, "conductivity_mass_in_electron_masses": {"300 K": [1.6, 1.6, 1.6, 2.0], "600 K": [1.8, 1.8, 1.8, 2.1], "900 K": [2.0, 2.0, 2.0, 2.4]}, "seebeck_mass_in_electron_masses": {"300 K": [2.3, 2.3, 2.2, 1.4], "600 K": [1.9, 1.9, 1.8, 1.5], "900 K": [1.7, 1.7, 1.7, 1.5]}, "highest_power_factor_over_relaxation_time_1e10_W_per_m_K2_s": {"300 K": 7.8, "600 K": 14, "900 K": 19}, "doping_at_that_power_factor_per_cm3": {"300 K": 2e+20, "600 K": 3e+20, "900 K": 5e+20}, "seebeck_coefficient_at_that_power_factor_microvolt_per_K": {"300 K": -171, "600 K": -174, "900 K": -177}, "gap_of_these_bands_eV": 4.16}, "structure": {"cell": {"a": 8.223, "b": 5.46, "c": 7.42, "beta": 93.28}, "sites": [["Sr", "2a", 0, 0, 0], ["Ti", "2c", 0, 0, 0.5], ["As", "4i", 0.3685, 0, 0.7166], ["O", "4i", 0.2293, 0, 0.5412], ["O", "4i", 0.3012, 0, 0.9222], ["O", "8j", 0.0136, 0.2463, 0.3058]], "relaxed_in": "r²SCAN", "starting_structure": "a calculated one, made by putting other elements into a structure from the Materials Project or the Crystallography Open Database and relaxing it with the learned potential PET-OMat"}, "ground_state": {"method": "r²SCAN", "program": "dft", "energy_above_hull_meV_per_atom": 14, "magnetic_order": "none"}, "notes_on_the_results": {"notes": ["The bands are r²SCAN's, corrected by a fit to HSE06's own levels at 47 k-points. Near the edges the fit misses a point that is left out of it by about 4 meV, on average.", "The bands have a gap of 4.16 eV, against a gap of 2.84 eV in r²SCAN with spin–orbit coupling.", "Within 0.3 eV of their bottom, the conduction bands have minima at the zone-boundary point k = (1, 0, −0.5) (one valley). Here k is in the reciprocal axes of the conventional cell. Valleys with a barrier of under 15 meV between them count as one.", "The values without an axis are for grains of all orientations side by side. In so low a symmetry the axes are the conductivity's principal ones, which are found anew at each doping and temperature. It can conduct under 5% as well along the third as it does at best, so the coefficient there is of little use."]}, "run_times": {"this_property": ["r²SCAN+SOC single point with band energies, 4 runs (12 atoms, 63 k-points): from 14 s (bands at 11 k-points) to 28 s (bands at 72 k-points) on 16 vCPUs (Intel Xeon), summing to 77 s.", "Gaussian-process model of a hybrid's correction to the bands, 3 runs: 1 to 2 s each on 4 vCPUs (Intel Xeon), summing to 5 s.", "HSE06+SOC single point with band energies, 2 runs (12 atoms, 24 k-points, light settings): 66 s (bands at 20 k-points) and 2.0 min (bands at 16 k-points) on 16 vCPUs (Intel Xeon).", "BoltzTraP2, band interpolation and Boltzmann transport (12 atoms, 11 bands, 219 irreducible k-points): 6 s on 4 vCPUs (Intel Xeon).", "BoltzTraP2, band interpolation and search for valleys (12 atoms, 11 bands, 219 irreducible k-points): 2 s on 4 vCPUs (Intel Xeon).", "Together these used 71 vCPU-minutes."]}}